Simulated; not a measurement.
{"formula": "IrGa", "space_group": "Pm-3m", "property": "Seebeck coefficient against doping and temperature", "of": {"carriers": "electrons"}, "method": {"name": "Boltzmann equation at a constant relaxation time, on HSE06's bands with spin–orbit coupling, as our own script fitted them to its levels and r²SCAN's", "program": "The DFT code and BoltzTraP2 26.3.1", "known_error": "In our tests on five undoped semimetals at 300 K, it had the wrong sign in two, and missed the measured coefficients by 8 to 79 μV/K, while it gave another, Fe₂VAl, a false gap of about 1 eV. In later tests with the DFT code on ScAs and WSi₂, whose bands overlap by over 1 eV, it had the right signs, and missed their small coefficients by up to 7 μV/K. Our only test on a doped crystal whose bands overlap by over 0.1 eV in r²SCAN was Cu₃SbSe₄, which is really a semiconductor, and there it missed measured coefficients by up to 370 μV/K."}, "notes": ["Each mass is that of one parabolic band with as many electrons and the same conductivity or Seebeck coefficient. Those are of the electrons alone, and count the undoped crystal's own among them.", "While one sign of carrier conducts, the coefficient depends on how the relaxation time changes with energy, and not on its length. The second set of values has scattering in proportion to the density of states, which in doped crystals missed measurements by more, nearly always falling short, and sometimes had the wrong sign. Among undoped semimetals it had the measured sign in CoSi, NbP, NbAs, TaAs and ScAs, but on r²SCAN's bands not in Fe₂VAl.", "Doping only moves the Fermi level in the static crystal's bands, which is crude at 10²¹ per cm³. Phonon drag and polarons are left out, and whether the crystal can be so doped or so heated isn't calculated.", "The remaining notes are on the crystal's structure and ground state.", "A real form can lie above another if it is made at high pressure or temperature. DFT can also misrank two forms, as r²SCAN puts rutile above anatase, and hcp Co above bcc."], "caution": "Some of these results are doubtful; see the notes after them.", "values": {"seebeck_coefficient_microvolt_per_K": null}, "structure": {"cell": {"a": 3.026}, "sites": [["Ir", "1a", 0, 0, 0], ["Ga", "1b", 0.5, 0.5, 0.5]], "relaxed_in": "r²SCAN", "starting_structure": "a measured one from the Crystallography Open Database"}, "ground_state": {"method": "r²SCAN", "program": "dft", "energy_above_hull_meV_per_atom": 11, "magnetic_order": "none"}, "notes_on_the_results": {"notes": ["The interpolation misses further points by about 19 meV, which is more than our check allows. So the figures are only a guide, and aren't counted as this crystal's values.", "The bands are r²SCAN's, corrected by a fit to HSE06's own levels at 108 k-points. Near the edges the fit misses a point that is left out of it by about 17 meV, on average.", "The bands have an overlap of 0.74 eV, against an overlap of 0.80 eV in r²SCAN with spin–orbit coupling. A narrow gap or an overlap can change much with the method, and these results with it.", "Within 0.3 eV of their bottom, the conduction bands have minima at M (3 valleys) and at a point near k = (0.4, 0.4, 0.4) (8 valleys, 0.29 eV higher). Here k is in the reciprocal axes of the conventional cell. Near the valence band's top the fit misses one of HSE06's own levels by 32 meV. Valleys with a barrier of under 15 meV between them count as one.", "BoltzTraP2 interpolated the bands from 773 k-points that symmetry leaves distinct, and misses further points in and around the overlap by about 19 meV.", "If the real crystal has a gap, even HSE06 may leave it too narrow or closed, since the structure was relaxed without one, which can move the bonds that set it.", "The undoped crystal's own electrons and holes change the coefficient by 10 μV/K or more up to 10²¹ per cm³ at 300 K, up to 10²¹ at 600 K and up to 10²¹ at 900 K, and the second set's often at heavier doping and lower temperature too. Those values, of which some even have their sign reversed, hang on the overlap, and on giving electrons and holes the same relaxation time.", "The undoped values hang on the overlap, and the coefficient above all on the assumption that electrons and holes have the same relaxation time.", "The highest power factor is sought among the dopings of 10¹⁷ to 10²¹ per cm³ that give the coefficient the carriers' own sign, and leave the Fermi level within 0.5 eV of the overlap. At 300, 600 and 900 K it is still rising at one of those limits. At 300, 600 and 900 K its coefficient is under 100 μV/K in size, so the carriers' own conduction of heat would leave a poor thermoelectric.", "The remaining notes are on the crystal's structure and ground state.", "The crystal lies 11 meV per atom above another structure of this formula, one built by analogy with a form of ZrIr, in space group C2/m."]}, "run_times": {"this_property": ["r²SCAN+SOC single point with band energies, 8 runs (2 atoms, 2,048 k-points): from 7 s (bands at 60 k-points) to 11 s (bands at 105 k-points) on 4 vCPUs (AMD EPYC), summing to 72 s.", "Gaussian-process model of a hybrid's correction to the bands, 5 runs: 2 s each on 4 vCPUs (AMD EPYC), summing to 10 s.", "HSE06+SOC single point with band energies, 4 runs (2 atoms, 7×7×7 k-mesh, light settings): from 19 s (bands at 20 k-points) to 41 s (bands at 28 k-points) on 16 vCPUs, summing to 1.9 min.", "BoltzTraP2, band interpolation and Boltzmann transport (2 atoms, 5 bands, 773 irreducible k-points): 61 s on 4 vCPUs (AMD EPYC).", "BoltzTraP2, band interpolation and search for valleys (2 atoms, 5 bands, 773 irreducible k-points): 56 s on 4 vCPUs (AMD EPYC).", "Together these used 43 vCPU-minutes."]}}